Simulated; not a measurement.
{"material": "amorphous Si₀.₉Be₀.₁O₁.₁₆N₀.₅ on GaN", "family": "amorphous insulators on GaN and silicon carbide", "design": {"channel": "GaN", "host": "Si", "guest": "Be", "share": 0.1, "nitrogen": 0.3}, "what": "one periodic stack of amorphous Si₀.₉Be₀.₁O₁.₁₆N₀.₅ and GaN(0001), with two interfaces", "formula": "Be5Ga120H18N146O63Si44", "method": "Quenched from the melt with the learned potential PET-MAD, and partly relaxed in r²SCAN with the channel's inner planes held. The barriers use this stack's line-up, HSE06 edges for the channel, and dielectric-dependent PBE0 edges for the vibrating glass. The channel is two mirrored halves, whose backs are capped with hydrogen and face each other across a gap.", "check_against_measurements": {"summary": "Barriers for holes were compared with 18 photoemission values from three groups, mostly of simple oxides on GaN. A change of insulator within one group's values was 0.63 eV off, against 1.03 eV for predicting no change, but among the metal oxides alone it was hardly better than predicting no change. Barriers for electrons failed the same check (1.6 eV off, no better than no change), and oxynitrides, the interface's own dipole and the other properties are unchecked.", "properties": {"barrier for holes": {"bar": "missed, with an error in a change of 0.63 eV, where 0.5 was allowed and predicting no change gives 1.03", "least_change_taken_as_resolved": "0.65 eV"}}, "failed": {"barrier for electrons": "an error in a change of 1.63 eV, against a bar of 0.50 and 1.60 for predicting no change"}}, "known_limit": "Against 12 measured cases on GaN and SiC, ten of this method's conduction edges were within about 0.8 eV, as often high as low. MgO's was about 3 eV too low, and that of an oxide of Al and Ti 1.5 eV too high. So a change in the barrier for electrons between insulators was no better than predicting none.", "caveats": ["By our own rule, a cell is partly crystallised if its cations' strongest Bragg peak is over half a perfect crystal's. Glassy ones have 0.15 to 0.4 of it, and some lie between.", "The hybrid's gaps of these glasses can miss those of real films by about 2 eV either way. Silica's is 9.9 eV against a measured 8.9 (Afanas'ev and Stesmans, 2000), and MgO's barriers on GaN are 2.3 eV for holes and 0.1 for electrons, against a measured 1.2 and 2.8 (Supardan and colleagues, 2019)."], "against_photoemission": "This very pair wasn't compared. In the check's SiO₂ on GaN, the barrier for holes is within 0.1 eV of the median of 2 series of measurements (whose values span 1.2 eV). Nitrogen moves the valence edge, and this design may miss by another amount.", "quench_ps": 13.8, "partly_crystallised": false, "strongest_bragg_peak_of_the_cations": 0.206, "barriers_ev": {"electrons": null, "holes": null}, "r2scan_gap_at_one_k_point_ev": 0.153, "largest_force_left_ev_angstrom": 0.044, "structure_from_learned_potential": {"lattice_angstrom": [[9.567, 5.524, 0.0], [-9.567, 5.524, 0.0], [0.0, 0.0, 47.064]], "sites_fractional": [["Ga", 0.9993, 0.5026, 0.5946], ["Ga", 0.1728, 0.8399, 0.5946], ["Ga", 0.0004, 0.999, 0.5958], ["Ga", 0.1623, 0.3307, 0.6006], ["Ga", 0.3333, 0.6725, 0.5977], ["Ga", 0.3354, 0.1687, 0.5965], ["Ga", 0.497, 0.496, 0.5939], ["Ga", 0.6587, 0.8246, 0.5949], ["Ga", 0.504, 0.999, 0.5932], ["Ga", 0.6621, 0.3298, 0.5934], ["Ga", 0.8252, 0.6617, 0.597], ["Ga", 0.8322, 0.173, 0.5952], ["N", 0.168, 0.6703, 0.5828], ["N", 0.3379, 0.0052, 0.5814], ["N", 0.1649, 0.1676, 0.5838], ["N", 0.3279, 0.4995, 0.5859], ["N", 0.4953, 0.828, 0.5803], ["N", 0.4948, 0.332, 0.5806], ["N", 0.6644, 0.6615, 0.5807], ["N", 0.8314, 0.9994, 0.5852], ["N", 0.6683, 0.1672, 0.5795], ["N", 0.8306, 0.4999, 0.5824], ["N", 0.9974, 0.8303, 0.5839], ["N", 0.0038, 0.3355, 0.583], ["Ga", 0.1677, 0.6675, 0.5409], ["Ga", 0.3346, 0.0015, 0.5404], ["Ga", 0.1671, 0.1678, 0.5416], ["Ga", 0.3318, 0.5, 0.542], ["Ga", 0.499, 0.8323, 0.54], ["Ga", 0.4991, 0.3327, 0.5399], ["Ga", 0.6667, 0.6658, 0.5401], ["Ga", 0.8328, 0.0, 0.5415], ["Ga", 0.6669, 0.1667, 0.5395], ["Ga", 0.8328, 0.5003, 0.5408], ["Ga", 0.9992, 0.8323, 0.5412], ["Ga", 0.0012, 0.3335, 0.5413], ["N", 0.0, 0.5, 0.5274], ["N", 0.1667, 0.8333, 0.5274], ["N", 0.0, 0.0, 0.5274], ["N", 0.1667, 0.3333, 0.5274], ["N", 0.3333, 0.6667, 0.5274], ["N", 0.3333, 0.1667, 0.5274], ["N", 0.5, 0.5, 0.5274], ["N", 0.6667, 0.8333, 0.5274], ["N", 0.5, 0.0, 0.5274], ["N", 0.6667, 0.3333, 0.5274], ["N", 0.8333, 0.6667, 0.5274], ["N", 0.8333, 0.1667, 0.5274], ["Ga", 0.0, 0.5, 0.4858], ["Ga", 0.1667, 0.8333, 0.4858], ["Ga", 0.0, 0.0, 0.4858], ["Ga", 0.1667, 0.3333, 0.4858], ["Ga", 0.3333, 0.6667, 0.4858], ["Ga", 0.3333, 0.1667, 0.4858], ["Ga", 0.5, 0.5, 0.4858], ["Ga", 0.6667, 0.8333, 0.4858], ["Ga", 0.5, 0.0, 0.4858], ["Ga", 0.6667, 0.3333, 0.4858], ["Ga", 0.8333, 0.6667, 0.4858], ["Ga", 0.8333, 0.1667, 0.4858], ["N", 0.1667, 0.6667, 0.4722], ["N", 0.3333, 1.0, 0.4722], ["N", 0.1667, 0.1667, 0.4722], ["N", 0.3333, 0.5, 0.4722], ["N", 0.5, 0.8333, 0.4722], ["N", 0.5, 0.3333, 0.4722], ["N", 0.6667, 0.6667, 0.4722], ["N", 0.8333, 1.0, 0.4722], ["N", 0.6667, 0.1667, 0.4722], ["N", 0.8333, 0.5, 0.4722], ["N", 0.0, 0.8333, 0.4722], ["N", 1.0, 0.3333, 0.4722], ["Ga", 0.1667, 0.6667, 0.4306], ["Ga", 0.3333, 1.0, 0.4306], ["Ga", 0.1667, 0.1667, 0.4306], ["Ga", 0.3333, 0.5, 0.4306], ["Ga", 0.5, 0.8333, 0.4306], ["Ga", 0.5, 0.3333, 0.4306], ["Ga", 0.6667, 0.6667, 0.4306], ["Ga", 0.8333, 1.0, 0.4306], ["Ga", 0.6667, 0.1667, 0.4306], ["Ga", 0.8333, 0.5, 0.4306], ["Ga", 0.0, 0.8333, 0.4306], ["Ga", 1.0, 0.3333, 0.4306], ["N", 0.0, 0.5, 0.417], ["N", 0.1667, 0.8333, 0.417], ["N", 0.0, 0.0, 0.417], ["N", 0.1667, 0.3333, 0.417], ["N", 0.3333, 0.6667, 0.417], ["N", 0.3333, 0.1667, 0.417], ["N", 0.5, 0.5, 0.417], ["N", 0.6667, 0.8333, 0.417], ["N", 0.5, 0.0, 0.417], ["N", 0.6667, 0.3333, 0.417], ["N", 0.8333, 0.6667, 0.417], ["N", 0.8333, 0.1667, 0.417], ["Ga", 0.0, 0.5, 0.3754], ["Ga", 0.1667, 0.8333, 0.3754], ["Ga", 0.0, 0.0, 0.3754], ["Ga", 0.1667, 0.3333, 0.3754], ["Ga", 0.3333, 0.6667, 0.3754], ["Ga", 0.3333, 0.1667, 0.3754], ["Ga", 0.5, 0.5, 0.3754], ["Ga", 0.6667, 0.8333, 0.3754], ["Ga", 0.5, 0.0, 0.3754], ["Ga", 0.6667, 0.3333, 0.3754], ["Ga", 0.8333, 0.6667, 0.3754], ["Ga", 0.8333, 0.1667, 0.3754], ["N", 0.1667, 0.6667, 0.3618], ["N", 0.3333, 1.0, 0.3618], ["N", 0.1667, 0.1667, 0.3618], ["N", 0.3333, 0.5, 0.3618], ["N", 0.5, 0.8333, 0.3618], ["N", 0.5, 0.3333, 0.3618], ["N", 0.6667, 0.6667, 0.3618], ["N", 0.8333, 1.0, 0.3618], ["N", 0.6667, 0.1667, 0.3618], ["N", 0.8333, 0.5, 0.3618], ["N", 0.0, 0.8333, 0.3618], ["N", 1.0, 0.3333, 0.3618], ["H", 0.3333, 1.0, 0.3402], ["H", 0.1667, 0.1667, 0.3402], ["H", 0.3333, 0.5, 0.3402], ["H", 0.5, 0.8333, 0.3402], ["H", 0.6667, 0.6667, 0.3402], ["H", 0.6667, 0.1667, 0.3402], ["H", 0.8333, 0.5, 0.3402], ["H", 0.0, 0.8333, 0.3402], ["H", 1.0, 0.3333, 0.3402], ["Ga", 0.0059, 0.5081, 0.9979], ["Ga", 0.1724, 0.8424, 0.0026], ["Ga", 0.0079, 0.0025, 0.0009], ["Ga", 0.1717, 0.3409, 0.0009], ["Ga", 0.3394, 0.6799, 0.0013], ["Ga", 0.3395, 0.1785, 0.9985], ["Ga", 0.5077, 0.5095, 0.9995], ["Ga", 0.6765, 0.8394, 0.9997], ["Ga", 0.5065, 0.0072, 0.0004], ["Ga", 0.6726, 0.3393, 0.0066], ["Ga", 0.8378, 0.6628, 0.9981], ["Ga", 0.8286, 0.1534, 0.9997], ["N", 0.1679, 0.6714, 0.0146], ["N", 0.3388, 0.0115, 0.0146], ["N", 0.1722, 0.1751, 0.014], ["N", 0.3385, 0.509, 0.0133], ["N", 0.5109, 0.8417, 0.014], ["N", 0.5051, 0.3399, 0.0136], ["N", 0.6746, 0.6703, 0.0134], ["N", 0.8436, 0.9995, 0.0152], ["N", 0.6723, 0.1718, 0.0138], ["N", 0.8414, 0.5017, 0.0146], ["N", 0.0004, 0.8309, 0.0135], ["N", 0.9974, 0.3319, 0.0105], ["Ga", 0.1666, 0.6671, 0.0556], ["Ga", 0.3342, 0.002, 0.0554], ["Ga", 0.1673, 0.1674, 0.0553], ["Ga", 0.3345, 0.5016, 0.0551], ["Ga", 0.502, 0.8343, 0.0552], ["Ga", 0.4986, 0.3336, 0.0558], ["Ga", 0.6681, 0.6675, 0.0547], ["Ga", 0.8345, 0.9992, 0.0558], ["Ga", 0.6671, 0.1657, 0.0559], ["Ga", 0.8363, 0.5023, 0.056], ["Ga", 0.9993, 0.8325, 0.0551], ["Ga", 0.9993, 0.3331, 0.0542], ["N", 0.0, 0.5, 0.0688], ["N", 0.1667, 0.8333, 0.0688], ["N", 0.0, 0.0, 0.0688], ["N", 0.1667, 0.3333, 0.0688], ["N", 0.3333, 0.6667, 0.0688], ["N", 0.3333, 0.1667, 0.0688], ["N", 0.5, 0.5, 0.0688], ["N", 0.6667, 0.8333, 0.0688], ["N", 0.5, 0.0, 0.0688], ["N", 0.6667, 0.3333, 0.0688], ["N", 0.8333, 0.6667, 0.0688], ["N", 0.8333, 0.1667, 0.0688], ["Ga", 0.0, 0.5, 0.1104], ["Ga", 0.1667, 0.8333, 0.1104], ["Ga", 0.0, 0.0, 0.1104], ["Ga", 0.1667, 0.3333, 0.1104], ["Ga", 0.3333, 0.6667, 0.1104], ["Ga", 0.3333, 0.1667, 0.1104], ["Ga", 0.5, 0.5, 0.1104], ["Ga", 0.6667, 0.8333, 0.1104], ["Ga", 0.5, 0.0, 0.1104], ["Ga", 0.6667, 0.3333, 0.1104], ["Ga", 0.8333, 0.6667, 0.1104], ["Ga", 0.8333, 0.1667, 0.1104], ["N", 0.1667, 0.6667, 0.124], ["N", 0.3333, 1.0, 0.124], ["N", 0.1667, 0.1667, 0.124], ["N", 0.3333, 0.5, 0.124], ["N", 0.5, 0.8333, 0.124], ["N", 0.5, 0.3333, 0.124], ["N", 0.6667, 0.6667, 0.124], ["N", 0.8333, 1.0, 0.124], ["N", 0.6667, 0.1667, 0.124], ["N", 0.8333, 0.5, 0.124], ["N", 0.0, 0.8333, 0.124], ["N", 1.0, 0.3333, 0.124], ["Ga", 0.1667, 0.6667, 0.1656], ["Ga", 0.3333, 1.0, 0.1656], ["Ga", 0.1667, 0.1667, 0.1656], ["Ga", 0.3333, 0.5, 0.1656], ["Ga", 0.5, 0.8333, 0.1656], ["Ga", 0.5, 0.3333, 0.1656], ["Ga", 0.6667, 0.6667, 0.1656], ["Ga", 0.8333, 1.0, 0.1656], ["Ga", 0.6667, 0.1667, 0.1656], ["Ga", 0.8333, 0.5, 0.1656], ["Ga", 0.0, 0.8333, 0.1656], ["Ga", 1.0, 0.3333, 0.1656], ["N", 0.0, 0.5, 0.1792], ["N", 0.1667, 0.8333, 0.1792], ["N", 0.0, 0.0, 0.1792], ["N", 0.1667, 0.3333, 0.1792], ["N", 0.3333, 0.6667, 0.1792], ["N", 0.3333, 0.1667, 0.1792], ["N", 0.5, 0.5, 0.1792], ["N", 0.6667, 0.8333, 0.1792], ["N", 0.5, 0.0, 0.1792], ["N", 0.6667, 0.3333, 0.1792], ["N", 0.8333, 0.6667, 0.1792], ["N", 0.8333, 0.1667, 0.1792], ["Ga", 0.0, 0.5, 0.2207], ["Ga", 0.1667, 0.8333, 0.2207], ["Ga", 0.0, 0.0, 0.2207], ["Ga", 0.1667, 0.3333, 0.2207], ["Ga", 0.3333, 0.6667, 0.2207], ["Ga", 0.3333, 0.1667, 0.2207], ["Ga", 0.5, 0.5, 0.2207], ["Ga", 0.6667, 0.8333, 0.2207], ["Ga", 0.5, 0.0, 0.2207], ["Ga", 0.6667, 0.3333, 0.2207], ["Ga", 0.8333, 0.6667, 0.2207], ["Ga", 0.8333, 0.1667, 0.2207], ["N", 0.1667, 0.6667, 0.2343], ["N", 0.3333, 1.0, 0.2343], ["N", 0.1667, 0.1667, 0.2343], ["N", 0.3333, 0.5, 0.2343], ["N", 0.5, 0.8333, 0.2343], ["N", 0.5, 0.3333, 0.2343], ["N", 0.6667, 0.6667, 0.2343], ["N", 0.8333, 1.0, 0.2343], ["N", 0.6667, 0.1667, 0.2343], ["N", 0.8333, 0.5, 0.2343], ["N", 0.0, 0.8333, 0.2343], ["N", 1.0, 0.3333, 0.2343], ["H", 0.3333, 1.0, 0.256], ["H", 0.1667, 0.1667, 0.256], ["H", 0.3333, 0.5, 0.256], ["H", 0.5, 0.8333, 0.256], ["H", 0.6667, 0.6667, 0.256], ["H", 0.6667, 0.1667, 0.256], ["H", 0.8333, 0.5, 0.256], ["H", 0.0, 0.8333, 0.256], ["H", 1.0, 0.3333, 0.256], ["O", 0.2087, 0.5453, 0.9153], ["Si", 0.6317, 0.6325, 0.6471], ["O", 0.0013, 0.7048, 0.8224], ["Si", 0.5496, 0.6107, 0.713], ["N", 0.4014, 0.6484, 0.7183], ["Si", 0.331, 0.5348, 0.8984], ["O", 0.1402, 0.3151, 0.6401], ["Si", 0.2375, 0.4985, 0.7232], ["O", 0.82, 0.6468, 0.8615], ["O", 0.728, 0.0303, 0.9698], ["O", 0.0257, 0.2102, 0.7418], ["Be", 0.8661, 0.9335, 0.8559], ["Si", 0.9148, 0.3661, 0.8325], ["N", 0.6571, 0.1484, 0.6794], ["Si", 0.5144, 0.834, 0.6461], ["Si", 0.7171, 0.4913, 0.8465], ["Be", 0.7941, 0.0582, 0.8956], ["O", 0.2769, 0.7987, 0.826], ["N", 0.3093, 0.2073, 0.9578], ["Si", 0.8702, 0.729, 0.826], ["O", 0.853, 0.0127, 0.7825], ["N", 0.0268, 0.5329, 0.9575], ["Si", 0.9346, 0.992, 0.6654], ["O", 0.0373, 0.9964, 0.638], ["Si", 0.6301, 0.2578, 0.7012], ["Si", 0.1698, 0.2574, 0.7607], ["N", 0.7859, 0.3407, 0.721], ["Si", 0.107, 0.2958, 0.6737], ["Si", 0.9539, 0.086, 0.7197], ["O", 0.1959, 0.8642, 0.87], ["O", 0.5768, 0.9134, 0.9235], ["O", 0.7623, 0.9948, 0.8644], ["Si", 0.6438, 0.4381, 0.791], ["N", 0.5284, 0.2098, 0.7344], ["N", 0.5569, 0.8653, 0.6816], ["Si", 0.9878, 0.0044, 0.7944], ["N", 0.8066, 0.6026, 0.9594], ["N", 0.6106, 0.2772, 0.6311], ["O", 0.187, 0.0032, 0.9152], ["O", 0.4521, 0.6929, 0.8963], ["Si", 0.3441, 0.8766, 0.9513], ["O", 0.6491, 0.1646, 0.8467], ["Si", 0.4937, 0.305, 0.6483], ["O", 0.8777, 0.2304, 0.8145], ["O", 0.8671, 0.8441, 0.6811], ["N", 0.7146, 0.5741, 0.8155], ["O", 0.2999, 0.8133, 0.6896], ["Si", 0.4543, 0.8423, 0.8999], ["Si", 0.1666, 0.8523, 0.9038], ["Be", 0.9676, 0.5952, 0.6572], ["O", 0.1447, 0.733, 0.7782], ["O", 0.09, 0.5114, 0.7194], ["Si", 0.3348, 0.9173, 0.8507], ["O", 0.582, 0.358, 0.8607], ["Be", 0.238, 0.776, 0.6565], ["O", 0.0006, 0.5171, 0.6331], ["Si", 0.1288, 0.6875, 0.8111], ["O", 0.208, 0.9028, 0.9625], ["Si", 0.9208, 0.5784, 0.9363], ["O", 0.5773, 0.6125, 0.6786], ["O", 0.8387, 0.0036, 0.9204], ["Si", 0.4424, 0.3247, 0.743], ["O", 0.8198, 0.2373, 0.6322], ["O", 0.7809, 0.6508, 0.6359], ["O", 0.853, 0.4451, 0.9129], ["O", 0.9912, 0.3147, 0.925], ["Si", 0.7058, 0.0228, 0.685], ["O", 0.3473, 0.4097, 0.9124], ["O", 0.9481, 0.9476, 0.7312], ["O", 0.5421, 0.3124, 0.6816], ["N", 0.4769, 0.9132, 0.8663], ["Si", 0.8584, 0.7374, 0.895], ["O", 0.9777, 0.3324, 0.6784], ["N", 0.2798, 0.2091, 0.7492], ["O", 0.7597, 0.1759, 0.8975], ["Si", 0.9397, 0.4241, 0.7026], ["O", 0.9807, 0.7457, 0.7149], ["Si", 0.6737, 0.6284, 0.9445], ["O", 0.5292, 0.4296, 0.7697], ["O", 0.3508, 0.0011, 0.7755], ["O", 0.0872, 0.7196, 0.6708], ["Si", 0.1811, 0.0387, 0.9481], ["O", 0.2073, 0.3974, 0.9598], ["Si", 0.1084, 0.4527, 0.9412], ["Si", 0.1419, 0.8305, 0.7004], ["Si", 0.8617, 0.7942, 0.7154], ["Si", 0.2014, 0.0169, 0.6491], ["O", 0.5583, 0.292, 0.8096], ["Si", 0.6364, 0.0098, 0.8483], ["Si", 0.7135, 0.9378, 0.9418], ["O", 0.0354, 0.0007, 0.9626], ["O", 0.7941, 0.053, 0.7136], ["Si", 0.1362, 0.4762, 0.8536], ["N", 0.0388, 0.1297, 0.6867], ["N", 0.2294, 0.9131, 0.7316], ["O", 0.2155, 0.891, 0.6332], ["O", 0.8735, 0.4702, 0.6761], ["N", 0.3286, 0.1761, 0.6385], ["N", 0.7034, 0.7023, 0.7285], ["N", 0.5599, 0.9933, 0.6308], ["Si", 0.7678, 0.0895, 0.7931], ["O", 0.1069, 0.1747, 0.7923], ["O", 0.8169, 0.4293, 0.8378], ["Si", 0.3547, 0.3735, 0.9462], ["O", 0.9201, 0.887, 0.8806], ["O", 0.1824, 0.9773, 0.682], ["O", 0.6492, 0.9751, 0.8157], ["O", 0.3416, 0.7327, 0.6381], ["N", 0.7031, 0.1433, 0.7688], ["O", 0.757, 0.4168, 0.7731], ["Si", 0.7102, 0.2758, 0.7536], ["Si", 0.6526, 0.1595, 0.6432], ["N", 0.5931, 0.7487, 0.6313], ["N", 0.3134, 0.8454, 0.9159], ["Si", 0.4043, 0.0214, 0.7421], ["O", 0.4717, 0.443, 0.7195], ["O", 0.8045, 0.0188, 0.658], ["N", 0.9816, 0.3699, 0.8678], ["O", 0.279, 0.4969, 0.8648], ["O", 0.2311, 0.4301, 0.7547], ["N", 0.5088, 0.5044, 0.9591], ["O", 0.3869, 0.0801, 0.8428], ["O", 0.515, 0.4613, 0.6353], ["O", 0.0651, 0.9236, 0.7799], ["O", 0.4815, 0.9362, 0.7306], ["Si", 0.8887, 0.3265, 0.9012], ["Be", 0.9159, 0.3778, 0.6506], ["O", 0.2245, 0.4006, 0.6956], ["Si", 0.4294, 0.8098, 0.707], ["N", 0.9089, 0.8964, 0.8246], ["Si", 0.1827, 0.8916, 0.7666], ["O", 0.474, 0.019, 0.9628], ["O", 0.6858, 0.7886, 0.959], ["N", 0.997, 0.7225, 0.9124], ["Si", 0.5399, 0.2184, 0.8398], ["N", 0.0893, 0.5178, 0.8232], ["N", 0.7049, 0.6541, 0.9105], ["O", 0.3328, 0.7384, 0.9652]]}, "structure_after_r2scan": {"lattice_angstrom": [[9.567, 5.524, 0.0], [-9.567, 5.524, 0.0], [0.0, 0.0, 47.064]], "sites_fractional": [["Ga", 0.9965, 0.4994, 0.5951], ["Ga", 0.1701, 0.8371, 0.5949], ["Ga", 0.9977, 0.996, 0.5964], ["Ga", 0.1588, 0.3269, 0.601], ["Ga", 0.3304, 0.6692, 0.598], ["Ga", 0.3326, 0.1657, 0.597], ["Ga", 0.4948, 0.4936, 0.5945], ["Ga", 0.6552, 0.8209, 0.5955], ["Ga", 0.5012, 0.9955, 0.5935], ["Ga", 0.6588, 0.3259, 0.5939], ["Ga", 0.8222, 0.659, 0.5972], ["Ga", 0.8294, 0.1701, 0.5956], ["N", 0.1653, 0.6676, 0.5829], ["N", 0.3355, 0.0027, 0.5815], ["N", 0.1622, 0.1644, 0.5839], ["N", 0.3251, 0.4961, 0.586], ["N", 0.4928, 0.8248, 0.5803], ["N", 0.4923, 0.3295, 0.5808], ["N", 0.6616, 0.6589, 0.5807], ["N", 0.8289, 0.9966, 0.5853], ["N", 0.666, 0.1642, 0.5796], ["N", 0.8277, 0.4969, 0.5826], ["N", 0.9949, 0.8279, 0.5839], ["N", 0.001, 0.3327, 0.5831], ["Ga", 0.1674, 0.6672, 0.5412], ["Ga", 0.3345, 0.0015, 0.5407], ["Ga", 0.1667, 0.1675, 0.5419], ["Ga", 0.3314, 0.4995, 0.5424], ["Ga", 0.4988, 0.8319, 0.5402], ["Ga", 0.4988, 0.3325, 0.5403], ["Ga", 0.6663, 0.6655, 0.5403], ["Ga", 0.8325, 0.9997, 0.5419], ["Ga", 0.6667, 0.1664, 0.5397], ["Ga", 0.8324, 0.5, 0.5412], ["Ga", 0.9988, 0.832, 0.5415], ["Ga", 0.0009, 0.3332, 0.5416], ["N", 0.0, 0.5, 0.5274], ["N", 0.1667, 0.8333, 0.5274], ["N", 0.0, 0.0, 0.5274], ["N", 0.1667, 0.3333, 0.5274], ["N", 0.3333, 0.6667, 0.5274], ["N", 0.3333, 0.1667, 0.5274], ["N", 0.5, 0.5, 0.5274], ["N", 0.6667, 0.8333, 0.5274], ["N", 0.5, 0.0, 0.5274], ["N", 0.6667, 0.3333, 0.5274], ["N", 0.8333, 0.6667, 0.5274], ["N", 0.8333, 0.1667, 0.5274], ["Ga", 0.0, 0.5, 0.4858], ["Ga", 0.1667, 0.8333, 0.4858], ["Ga", 0.0, 0.0, 0.4858], ["Ga", 0.1667, 0.3333, 0.4858], ["Ga", 0.3333, 0.6667, 0.4858], ["Ga", 0.3333, 0.1667, 0.4858], ["Ga", 0.5, 0.5, 0.4858], ["Ga", 0.6667, 0.8333, 0.4858], ["Ga", 0.5, 0.0, 0.4858], ["Ga", 0.6667, 0.3333, 0.4858], ["Ga", 0.8333, 0.6667, 0.4858], ["Ga", 0.8333, 0.1667, 0.4858], ["N", 0.1667, 0.6667, 0.4722], ["N", 0.3333, 1.0, 0.4722], ["N", 0.1667, 0.1667, 0.4722], ["N", 0.3333, 0.5, 0.4722], ["N", 0.5, 0.8333, 0.4722], ["N", 0.5, 0.3333, 0.4722], ["N", 0.6667, 0.6667, 0.4722], ["N", 0.8333, 1.0, 0.4722], ["N", 0.6667, 0.1667, 0.4722], ["N", 0.8333, 0.5, 0.4722], ["N", 0.0, 0.8333, 0.4722], ["N", 1.0, 0.3333, 0.4722], ["Ga", 0.1667, 0.6667, 0.4306], ["Ga", 0.3333, 1.0, 0.4306], ["Ga", 0.1667, 0.1667, 0.4306], ["Ga", 0.3333, 0.5, 0.4306], ["Ga", 0.5, 0.8333, 0.4306], ["Ga", 0.5, 0.3333, 0.4306], ["Ga", 0.6667, 0.6667, 0.4306], ["Ga", 0.8333, 1.0, 0.4306], ["Ga", 0.6667, 0.1667, 0.4306], ["Ga", 0.8333, 0.5, 0.4306], ["Ga", 0.0, 0.8333, 0.4306], ["Ga", 1.0, 0.3333, 0.4306], ["N", 0.0, 0.5, 0.417], ["N", 0.1667, 0.8333, 0.417], ["N", 0.0, 0.0, 0.417], ["N", 0.1667, 0.3333, 0.417], ["N", 0.3333, 0.6667, 0.417], ["N", 0.3333, 0.1667, 0.417], ["N", 0.5, 0.5, 0.417], ["N", 0.6667, 0.8333, 0.417], ["N", 0.5, 0.0, 0.417], ["N", 0.6667, 0.3333, 0.417], ["N", 0.8333, 0.6667, 0.417], ["N", 0.8333, 0.1667, 0.417], ["Ga", 0.0, 0.5, 0.3754], ["Ga", 0.1667, 0.8333, 0.3754], ["Ga", 0.0, 0.0, 0.3754], ["Ga", 0.1667, 0.3333, 0.3754], ["Ga", 0.3333, 0.6667, 0.3754], ["Ga", 0.3333, 0.1667, 0.3754], ["Ga", 0.5, 0.5, 0.3754], ["Ga", 0.6667, 0.8333, 0.3754], ["Ga", 0.5, 0.0, 0.3754], ["Ga", 0.6667, 0.3333, 0.3754], ["Ga", 0.8333, 0.6667, 0.3754], ["Ga", 0.8333, 0.1667, 0.3754], ["N", 0.1667, 0.6667, 0.3618], ["N", 0.3333, 1.0, 0.3618], ["N", 0.1667, 0.1667, 0.3618], ["N", 0.3333, 0.5, 0.3618], ["N", 0.5, 0.8333, 0.3618], ["N", 0.5, 0.3333, 0.3618], ["N", 0.6667, 0.6667, 0.3618], ["N", 0.8333, 1.0, 0.3618], ["N", 0.6667, 0.1667, 0.3618], ["N", 0.8333, 0.5, 0.3618], ["N", 0.0, 0.8333, 0.3618], ["N", 1.0, 0.3333, 0.3618], ["H", 0.3333, 1.0, 0.3402], ["H", 0.1667, 0.1667, 0.3402], ["H", 0.3333, 0.5, 0.3402], ["H", 0.5, 0.8333, 0.3402], ["H", 0.6667, 0.6667, 0.3402], ["H", 0.6667, 0.1667, 0.3402], ["H", 0.8333, 0.5, 0.3402], ["H", 0.0, 0.8333, 0.3402], ["H", 1.0, 0.3333, 0.3402], ["Ga", 0.0047, 0.507, 0.998], ["Ga", 0.1713, 0.8412, 0.0025], ["Ga", 0.007, 0.002, 0.0007], ["Ga", 0.1705, 0.3398, 0.0009], ["Ga", 0.3384, 0.6792, 0.0012], ["Ga", 0.3381, 0.1768, 0.9982], ["Ga", 0.5057, 0.5086, 0.9993], ["Ga", 0.6754, 0.8386, 0.9991], ["Ga", 0.5051, 0.0062, 1.0], ["Ga", 0.6724, 0.3402, 0.0056], ["Ga", 0.836, 0.6617, 0.9979], ["Ga", 0.8269, 0.1519, 0.9993], ["N", 0.1673, 0.671, 0.0146], ["N", 0.3376, 0.0106, 0.0145], ["N", 0.1716, 0.1744, 0.014], ["N", 0.3371, 0.5083, 0.0134], ["N", 0.5105, 0.8414, 0.014], ["N", 0.5039, 0.3388, 0.0133], ["N", 0.673, 0.6694, 0.0133], ["N", 0.8425, 0.9985, 0.015], ["N", 0.6713, 0.1718, 0.0135], ["N", 0.841, 0.5017, 0.0147], ["N", 0.9996, 0.8304, 0.0135], ["N", 0.9965, 0.3307, 0.0107], ["Ga", 0.1664, 0.6671, 0.0555], ["Ga", 0.334, 0.002, 0.0553], ["Ga", 0.1671, 0.1673, 0.0551], ["Ga", 0.3343, 0.5016, 0.055], ["Ga", 0.502, 0.8344, 0.0551], ["Ga", 0.4986, 0.3334, 0.0554], ["Ga", 0.668, 0.6674, 0.0545], ["Ga", 0.8344, 0.999, 0.0556], ["Ga", 0.667, 0.166, 0.0556], ["Ga", 0.836, 0.5021, 0.0559], ["Ga", 0.9991, 0.8324, 0.055], ["Ga", 0.999, 0.3329, 0.0541], ["N", 0.0, 0.5, 0.0688], ["N", 0.1667, 0.8333, 0.0688], ["N", 0.0, 0.0, 0.0688], ["N", 0.1667, 0.3333, 0.0688], ["N", 0.3333, 0.6667, 0.0688], ["N", 0.3333, 0.1667, 0.0688], ["N", 0.5, 0.5, 0.0688], ["N", 0.6667, 0.8333, 0.0688], ["N", 0.5, 0.0, 0.0688], ["N", 0.6667, 0.3333, 0.0688], ["N", 0.8333, 0.6667, 0.0688], ["N", 0.8333, 0.1667, 0.0688], ["Ga", 0.0, 0.5, 0.1104], ["Ga", 0.1667, 0.8333, 0.1104], ["Ga", 0.0, 0.0, 0.1104], ["Ga", 0.1667, 0.3333, 0.1104], ["Ga", 0.3333, 0.6667, 0.1104], ["Ga", 0.3333, 0.1667, 0.1104], ["Ga", 0.5, 0.5, 0.1104], ["Ga", 0.6667, 0.8333, 0.1104], ["Ga", 0.5, 0.0, 0.1104], ["Ga", 0.6667, 0.3333, 0.1104], ["Ga", 0.8333, 0.6667, 0.1104], ["Ga", 0.8333, 0.1667, 0.1104], ["N", 0.1667, 0.6667, 0.124], ["N", 0.3333, 1.0, 0.124], ["N", 0.1667, 0.1667, 0.124], ["N", 0.3333, 0.5, 0.124], ["N", 0.5, 0.8333, 0.124], ["N", 0.5, 0.3333, 0.124], ["N", 0.6667, 0.6667, 0.124], ["N", 0.8333, 1.0, 0.124], ["N", 0.6667, 0.1667, 0.124], ["N", 0.8333, 0.5, 0.124], ["N", 0.0, 0.8333, 0.124], ["N", 1.0, 0.3333, 0.124], ["Ga", 0.1667, 0.6667, 0.1656], ["Ga", 0.3333, 1.0, 0.1656], ["Ga", 0.1667, 0.1667, 0.1656], ["Ga", 0.3333, 0.5, 0.1656], ["Ga", 0.5, 0.8333, 0.1656], ["Ga", 0.5, 0.3333, 0.1656], ["Ga", 0.6667, 0.6667, 0.1656], ["Ga", 0.8333, 1.0, 0.1656], ["Ga", 0.6667, 0.1667, 0.1656], ["Ga", 0.8333, 0.5, 0.1656], ["Ga", 0.0, 0.8333, 0.1656], ["Ga", 1.0, 0.3333, 0.1656], ["N", 0.0, 0.5, 0.1792], ["N", 0.1667, 0.8333, 0.1792], ["N", 0.0, 0.0, 0.1792], ["N", 0.1667, 0.3333, 0.1792], ["N", 0.3333, 0.6667, 0.1792], ["N", 0.3333, 0.1667, 0.1792], ["N", 0.5, 0.5, 0.1792], ["N", 0.6667, 0.8333, 0.1792], ["N", 0.5, 0.0, 0.1792], ["N", 0.6667, 0.3333, 0.1792], ["N", 0.8333, 0.6667, 0.1792], ["N", 0.8333, 0.1667, 0.1792], ["Ga", 0.0, 0.5, 0.2207], ["Ga", 0.1667, 0.8333, 0.2207], ["Ga", 0.0, 0.0, 0.2207], ["Ga", 0.1667, 0.3333, 0.2207], ["Ga", 0.3333, 0.6667, 0.2207], ["Ga", 0.3333, 0.1667, 0.2207], ["Ga", 0.5, 0.5, 0.2207], ["Ga", 0.6667, 0.8333, 0.2207], ["Ga", 0.5, 0.0, 0.2207], ["Ga", 0.6667, 0.3333, 0.2207], ["Ga", 0.8333, 0.6667, 0.2207], ["Ga", 0.8333, 0.1667, 0.2207], ["N", 0.1667, 0.6667, 0.2343], ["N", 0.3333, 1.0, 0.2343], ["N", 0.1667, 0.1667, 0.2343], ["N", 0.3333, 0.5, 0.2343], ["N", 0.5, 0.8333, 0.2343], ["N", 0.5, 0.3333, 0.2343], ["N", 0.6667, 0.6667, 0.2343], ["N", 0.8333, 1.0, 0.2343], ["N", 0.6667, 0.1667, 0.2343], ["N", 0.8333, 0.5, 0.2343], ["N", 0.0, 0.8333, 0.2343], ["N", 1.0, 0.3333, 0.2343], ["H", 0.3333, 1.0, 0.256], ["H", 0.1667, 0.1667, 0.256], ["H", 0.3333, 0.5, 0.256], ["H", 0.5, 0.8333, 0.256], ["H", 0.6667, 0.6667, 0.256], ["H", 0.6667, 0.1667, 0.256], ["H", 0.8333, 0.5, 0.256], ["H", 0.0, 0.8333, 0.256], ["H", 1.0, 0.3333, 0.256], ["O", 0.2007, 0.538, 0.9152], ["Si", 0.6253, 0.6255, 0.6478], ["O", 0.9921, 0.6937, 0.8222], ["Si", 0.5432, 0.5994, 0.7138], ["N", 0.3942, 0.6381, 0.7186], ["Si", 0.3241, 0.5283, 0.8986], ["O", 0.1309, 0.307, 0.6402], ["Si", 0.2304, 0.4884, 0.7237], ["O", 0.8123, 0.635, 0.8617], ["O", 0.7264, 0.0268, 0.9696], ["O", 0.0157, 0.2, 0.7421], ["Be", 0.8563, 0.922, 0.8559], ["Si", 0.9075, 0.3552, 0.833], ["N", 0.6489, 0.1383, 0.6797], ["Si", 0.5074, 0.826, 0.6466], ["Si", 0.7087, 0.479, 0.8467], ["Be", 0.7883, 0.0521, 0.8952], ["O", 0.2671, 0.7875, 0.826], ["N", 0.3054, 0.2034, 0.9576], ["Si", 0.8608, 0.7173, 0.8259], ["O", 0.8437, 0.0024, 0.7826], ["N", 0.0221, 0.5279, 0.9578], ["Si", 0.9268, 0.983, 0.6659], ["O", 0.0309, 0.9895, 0.6382], ["Si", 0.6214, 0.2468, 0.7019], ["Si", 0.16, 0.2448, 0.7608], ["N", 0.7771, 0.3287, 0.7213], ["Si", 0.0993, 0.287, 0.674], ["Si", 0.9469, 0.0757, 0.72], ["O", 0.187, 0.8523, 0.8702], ["O", 0.5714, 0.9085, 0.9237], ["O", 0.7538, 0.9853, 0.8646], ["Si", 0.6304, 0.4257, 0.7914], ["N", 0.5186, 0.1988, 0.7348], ["N", 0.5483, 0.8557, 0.6819], ["Si", 0.9776, 0.9927, 0.7947], ["N", 0.8004, 0.5957, 0.9596], ["N", 0.6027, 0.2679, 0.6312], ["O", 0.1802, 0.9964, 0.9152], ["O", 0.4474, 0.6853, 0.898], ["Si", 0.3412, 0.8741, 0.9512], ["O", 0.6391, 0.1523, 0.8475], ["Si", 0.4879, 0.2979, 0.6489], ["O", 0.8691, 0.2188, 0.8152], ["O", 0.8611, 0.8343, 0.681], ["N", 0.7049, 0.5617, 0.8159], ["O", 0.2922, 0.8023, 0.6901], ["Si", 0.4481, 0.8345, 0.9002], ["Si", 0.1594, 0.8448, 0.9039], ["Be", 0.9648, 0.5869, 0.6581], ["O", 0.1347, 0.7218, 0.778], ["O", 0.0826, 0.5015, 0.7198], ["Si", 0.3256, 0.9051, 0.8507], ["O", 0.5737, 0.3471, 0.8613], ["Be", 0.2333, 0.769, 0.6573], ["O", 0.9955, 0.5093, 0.6335], ["Si", 0.1196, 0.6764, 0.8109], ["O", 0.2049, 0.9003, 0.9626], ["Si", 0.9151, 0.5718, 0.9362], ["O", 0.5691, 0.602, 0.679], ["O", 0.8345, 0.9981, 0.92], ["Si", 0.4288, 0.3116, 0.7433], ["O", 0.814, 0.2313, 0.6324], ["O", 0.7741, 0.6458, 0.6356], ["O", 0.8491, 0.4384, 0.9131], ["O", 0.9851, 0.3072, 0.9258], ["Si", 0.698, 0.0124, 0.6854], ["O", 0.3389, 0.4019, 0.9125], ["O", 0.9425, 0.9376, 0.7311], ["O", 0.5375, 0.3041, 0.6818], ["N", 0.4674, 0.8998, 0.8663], ["Si", 0.8508, 0.7265, 0.8945], ["O", 0.9698, 0.323, 0.6788], ["N", 0.2664, 0.195, 0.7481], ["O", 0.7545, 0.1695, 0.8981], ["Si", 0.9316, 0.4138, 0.7035], ["O", 0.9743, 0.7349, 0.7147], ["Si", 0.6687, 0.623, 0.9441], ["O", 0.5119, 0.4135, 0.7706], ["O", 0.3418, 0.9896, 0.7762], ["O", 0.082, 0.7154, 0.6703], ["Si", 0.1768, 0.0343, 0.9479], ["O", 0.2032, 0.3935, 0.96], ["Si", 0.1022, 0.4466, 0.9413], ["Si", 0.1362, 0.8224, 0.7009], ["Si", 0.8549, 0.7833, 0.7156], ["Si", 0.1955, 0.0112, 0.6497], ["O", 0.5495, 0.28, 0.8102], ["Si", 0.6268, 0.9981, 0.8483], ["Si", 0.7098, 0.9335, 0.9414], ["O", 0.0313, 0.9976, 0.9624], ["O", 0.7868, 0.0417, 0.7138], ["Si", 0.1307, 0.4703, 0.8536], ["N", 0.0317, 0.1209, 0.6868], ["N", 0.2224, 0.9038, 0.7321], ["O", 0.2114, 0.888, 0.6331], ["O", 0.869, 0.463, 0.6767], ["N", 0.3222, 0.1713, 0.6387], ["N", 0.6976, 0.6901, 0.7285], ["N", 0.5549, 0.9857, 0.6308], ["Si", 0.7586, 0.0794, 0.7933], ["O", 0.098, 0.1628, 0.7924], ["O", 0.8077, 0.4163, 0.8381], ["Si", 0.3497, 0.3695, 0.9461], ["O", 0.9112, 0.8766, 0.8807], ["O", 0.1785, 0.9702, 0.6823], ["O", 0.6391, 0.9641, 0.8157], ["O", 0.335, 0.7266, 0.6381], ["N", 0.6923, 0.1333, 0.7694], ["O", 0.7439, 0.4075, 0.7729], ["Si", 0.7003, 0.2657, 0.7541], ["Si", 0.6466, 0.1518, 0.6437], ["N", 0.584, 0.739, 0.6313], ["N", 0.3082, 0.8409, 0.9161], ["Si", 0.3963, 0.011, 0.7429], ["O", 0.463, 0.4312, 0.7198], ["O", 0.796, 0.0079, 0.6581], ["N", 0.9773, 0.3613, 0.8682], ["O", 0.2747, 0.4929, 0.865], ["O", 0.2231, 0.4181, 0.7549], ["N", 0.5034, 0.5014, 0.9589], ["O", 0.3773, 0.0681, 0.8432], ["O", 0.5111, 0.4543, 0.6353], ["O", 0.0546, 0.9115, 0.7802], ["O", 0.4737, 0.9268, 0.7309], ["Si", 0.8847, 0.3195, 0.9013], ["Be", 0.9101, 0.3703, 0.6513], ["O", 0.2175, 0.393, 0.6956], ["Si", 0.4218, 0.799, 0.7077], ["N", 0.8987, 0.8845, 0.8248], ["Si", 0.1739, 0.8817, 0.7669], ["O", 0.471, 0.0171, 0.9627], ["O", 0.6826, 0.7845, 0.9587], ["N", 0.9906, 0.7152, 0.9125], ["Si", 0.5306, 0.2068, 0.8405], ["N", 0.0805, 0.5072, 0.8231], ["N", 0.6974, 0.6428, 0.9102], ["O", 0.3303, 0.7364, 0.9653]]}, "definitions": "The barrier for holes is the channel's valence edge less the insulator's, and that for electrons is the insulator's conduction edge less the channel's. By our own rule, the glass's valence edge passes over one filled level for every 20 anions, which in oxides usually puts it 0.2 to 0.7 eV under the highest, and with nitrogen can put it further. Its conduction edge passes over up to as many empty levels that are spread over fewer than ten atoms.", "notes_on_the_results": {"why_null": "Most of this design's stacks have no gap, so charge can cross their interfaces and pin the line-up. The mean barriers are left null, as are those of each stack with no gap."}, "run_times": ["r²SCAN and HSE06 on the channel's crystal (4 atoms): 11 s on 16 vCPUs (Intel Xeon).", "melt, quench and vibrations of the glass with PET-MAD, 6 runs (127 atoms): 2,268 to 2,309 s each on 4 vCPUs (AMD EPYC).", "r²SCAN relaxation of the glass in the DFT code, 6 runs (127 atoms): 237 to 465 s each on 16 vCPUs (Intel Xeon).", "levels of the glass in the DFT code, once with HSE06 and twice with dielectric-dependent PBE0, 6 runs (127 atoms): 302 to 449 s each on 16 vCPUs (Intel Xeon).", "melt and quench of the insulator on the channel with PET-MAD, 10 runs (306 atoms): 873 to 1,960 s each on 16 vCPUs (AMD EPYC, Intel Xeon).", "r²SCAN relaxation of the stack in the DFT code, 10 runs (396 atoms): 443 to 1,094 s each on 16 vCPUs (Intel Xeon)."]}